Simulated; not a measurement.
{"formula": "Ca11Mn2N10", "space_group": "Cm", "property": "effective masses", "method": {"name": "r²SCAN without spin–orbit coupling or phonons, as the bare bands' conductivity masses, averaged over each edge's carriers at 300 K", "program": "The DFT code and BoltzTraP2 26.3.1"}, "notes": ["A carrier's mass is the harmonic mean over directions.", "The distance to the next band is the least at one k-point, among the states within 0.1 eV of the edge.", "A density-of-states mass is that of one band with both spins which would hold as many carriers.", "The moments are held in their order, which a real crystal may have lost at 300 K. Another order, even of nearly the same energy, can halve or double a heavy mass.", "Values are capped at 50 mₑ. A heavier mass is only rough, and the interpolation's noise can make it far too light.", "Coordinates of k are in the reciprocal axes of the conventional cell.", "The remaining notes are on the crystal's structure and ground state.", "r²SCAN can choose the wrong magnetic order, or give one to a crystal that really has none."], "caution": "Some of these results are doubtful; see the notes after them.", "structure": {"cell": {"a": 6.326, "b": 10.414, "c": 12.294, "beta": 93.58}, "sites": [["Ca", "2a", 0, 0, 0], ["Ca", "2a", -0.2027, 0, 0.6373], ["Ca", "2a", 0.2183, 0, 0.2556], ["Ca", "4b", 0.2068, 0.2152, 0.5026], ["Ca", "4b", 0.315, 0.305, 0.2477], ["Ca", "4b", 0.3983, 0.1935, 1.0167], ["Ca", "4b", 0.2519, 0.1965, 0.7558], ["Mn", "2a", 0.6283, 0, 0.3849], ["Mn", "2a", 0.5857, 0, 0.8778], ["N", "2a", 0.3122, 0, 0.8928], ["N", "2a", 0.8861, 0, 0.3657], ["N", "4b", 0.1051, 0.166, 0.1313], ["N", "4b", -0.0389, 0.1965, 0.6329], ["N", "4b", 0.2061, 0.3575, 0.9012], ["N", "4b", 0.4854, 0.1422, 0.3669]], "relaxed_in": "r²SCAN", "starting_structure": "a calculated one from the Materials Project"}, "values": {"electron_mass_mₑ": 4.9, "electron_masses_by_direction_mₑ": {"along b": 3.3, "along a": 3.3, "normal to the ab plane": "over 50"}, "electron_density_of_states_mass_mₑ": 2.8, "effective_density_of_conduction_states_at_300_K_per_cm3": 1.1e+20, "conduction_bottom_at": "zone-boundary point k = (0, 1, 0)", "distance_to_the_next_conduction_band_of_its_spin_eV": 0.08, "distance_to_the_conduction_bottom_of_the_other_spin_eV": 0.59, "hole_mass_mₑ": 5.2, "hole_masses_by_direction_mₑ": {"along a": 3.1, "along b": 4.0, "normal to the ab plane": "over 50"}, "hole_density_of_states_mass_mₑ": 2.8, "effective_density_of_valence_states_at_300_K_per_cm3": 1.2e+20, "valence_top_at": "zone-boundary point k = (0, 1, 0)", "distance_to_the_next_valence_band_of_its_spin_eV": 0.09, "distance_to_the_valence_top_of_the_other_spin_eV": 0.3}, "ground_state": {"method": "r²SCAN", "program": "dft", "energy_above_hull_meV_per_atom": 79, "magnetic_order": "ferromagnetic", "kind_of_order_is_decided_in_this_method": false}, "notes_on_the_results": {"notes": ["Electrons, whose edge lies at the zone-boundary point k = (0, 1, 0): 3.26 mₑ along b, 3.32 along a and 430 normal to the ab plane, with a harmonic mean of 4.91. Their density-of-states mass, that of one band with both spins which would hold as many carriers as all their valleys do, is 2.75 mₑ. At the edge's own wavevector, the next band of its spin lies 0.23 eV higher. Among the states within 0.1 eV of the edge, that vertical distance falls to about 0.08 eV. The other spin's edge lies about 0.59 eV higher.", "Holes, whose edge lies at the zone-boundary point k = (0, 1, 0): 3.13 mₑ along a, 4.05 along b and 73 normal to the ab plane, with a harmonic mean of 5.17. Their density-of-states mass, that of one band with both spins which would hold as many carriers as all their valleys do, is 2.84 mₑ. At the edge's own wavevector, the next band of its spin lies 0.21 eV lower. Among the states within 0.1 eV of the edge, that vertical distance falls to about 0.09 eV. The other spin's edge lies about 0.30 eV lower.", "The gap of these bands, 0.40 eV, is well under HSE06's, 1.53, but HSE06 can overstate the gaps of such compounds, so either may be the nearer.", "The real crystal may be a metal, without these band edges.", "The remaining notes are on the crystal's structure and ground state.", "The crystal's relaxation moved far from the starting structure.", "The magnetic order is undecided, since the lowest states are too close to rank with confidence.", "Without a U, the gap in r²SCAN of a compound with moments on an open d shell can be several times too narrow."], "on_the_method": {"known_error": "We have no test on magnets or on bands as narrow as its electrons' and holes', whose masses depend strongly on the functional, and whose real carriers often hop as small polarons."}}, "run_times": {"this_property": ["r²SCAN single point with band energies, 4 runs (23 atoms, 96 k-points, spin-polarised): from 33 s (bands at 44 k-points) to 3.0 min (bands at 320 k-points) on 16 vCPUs (AMD EPYC), summing to 7.8 min.", "BoltzTraP2, band interpolation and Boltzmann transport (23 atoms, 6 bands, 159 irreducible k-points): 4 s on 4 vCPUs (AMD EPYC).", "Together these used 2.1 vCPU-hours."]}}